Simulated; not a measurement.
{"formula": "Hf5Ti5Si6", "space_group": "Amm2", "property": "electric field gradients and quadrupole couplings", "method": {"name": "r²SCAN", "program": "dft", "known_error": "In our tests on 74 crystals, 83 quadrupole couplings of various elements lay typically 10% from the measured ones, and within 25% four times in five, though small ones can be far off."}, "notes": ["The gradients are for atoms at rest. Vzz is the tensor's principal value of largest size. A coupling is the size of eQVzz/h, for the isotope's tabulated quadrupole moment Q (Stone, IAEA, INDC(NDS)-0833, 2021). A site's number counts its element's sites in the structure's order.", "Spin–orbit coupling is left out, which can move the gradients at and beside Hf. In our tests it moved some heavy elements' by next to nothing, and Bi's in Bi₂Se₃ by over half."], "caution": "Some of these results are doubtful; see the notes after them.", "structure": {"cell": {"a": 5.239, "b": 13.206, "c": 7.716}, "sites": [["Hf", "2a", 0, 0, 0], ["Hf", "4d", 0, 0.1233, 0.378], ["Hf", "4e", 0.5, 0.1245, 0.1291], ["Ti", "2b", 0.5, 0, 0.5138], ["Ti", "8f", 0.2502, 0.1672, 0.7542], ["Si", "2a", 0, 0, 0.6509], ["Si", "2b", 0.5, 0, 0.8532], ["Si", "4d", 0, 0.1992, 0.055], ["Si", "4e", 0.5, 0.1953, 0.4541]], "relaxed_in": "r²SCAN", "starting_structure": "a guess, made by putting other elements into another crystal's structure, and relaxing or resizing it with learned potentials"}, "values": {"sites": {"Hf1": {"Vzz_1e21_V_per_m2": -11.8, "asymmetry": 0.49, "isotope": "177Hf", "quadrupole_coupling_size_MHz": 964, "highest_NQR_line_MHz": 201}, "Hf2": {"Vzz_1e21_V_per_m2": -13.0, "asymmetry": 0.5, "isotope": "177Hf", "quadrupole_coupling_size_MHz": 1056, "highest_NQR_line_MHz": 220}, "Hf3": {"Vzz_1e21_V_per_m2": -13.0, "asymmetry": 0.95, "isotope": "177Hf", "quadrupole_coupling_size_MHz": 1060, "highest_NQR_line_MHz": 205}, "Ti1": {"Vzz_1e21_V_per_m2": -3.3, "asymmetry": 0.24, "Vzz_axis": "along b (towards a neighbouring Si)", "isotope": "49Ti", "quadrupole_coupling_size_MHz": 19.7, "highest_NQR_line_MHz": 4.2}, "Ti2": {"Vzz_1e21_V_per_m2": 0.72, "asymmetry": 0.9, "Vzz_axis": "at 89° to its shortest bond (to Ti)", "isotope": "49Ti", "quadrupole_coupling_size_MHz": 4.3, "highest_NQR_line_MHz": 0.842}, "Si1": {"Vzz_1e21_V_per_m2": 3.87, "asymmetry": 0.11}, "Si2": {"Vzz_1e21_V_per_m2": 2.87, "asymmetry": 0.35}, "Si3": {"Vzz_1e21_V_per_m2": 3.07, "asymmetry": 0.26}, "Si4": {"Vzz_1e21_V_per_m2": 2.77, "asymmetry": 0.36}}}, "ground_state": {"method": "r²SCAN", "program": "dft", "energy_above_hull_meV_per_atom": 3, "magnetic_order": "none"}, "notes_on_the_results": {"notes": ["At Ti2, a coarser mesh of k-points changes the gradient by 8%.", "At Hf1, Hf2, Hf3, Si1, Si2, Si3 and Si4, a coarser mesh of k-points may change the gradient by up to a quarter, or by 0.04 × 10²¹ V/m² where it is small.", "Where the asymmetry is near 1, Vzz's sign and axis say little."]}, "run_times": {"this_property": ["r²SCAN single point with electric field gradients, 2 runs (16 atoms): 14 s (320 k-points) and 37 s (720 k-points) on 16 vCPUs (AMD EPYC)."]}}